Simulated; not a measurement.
{"formula": "YbZr2F11", "space_group": "Ibam", "property": "orbital make-up of the electronic states", "method": {"name": "r²SCAN, with Löwdin's projections of the states", "program": "our DFT code", "known_error": "In our tests on 61 crystals, our DFT code and VASP agreed within 0.05 eV on a centre and 1 point on a share nine times in ten, but another choice of orbitals often changes a share by 10 to 60% of itself, and typically moves a centre by 0.1 eV, or by 0.3 for an early metal's d and 0.7 for a metal's p."}, "notes": ["Our DFT code projects the states on free atoms' orbitals, made orthogonal by Löwdin's method, and our own script averages over energy, so counts and shares are approximate.", "A shell's centre is the mean energy of the middle 80% of its filled states, over all its element's atoms, and its marks are the means around their 10% and 90% points. Its count includes its share of the bonds, so a formally empty shell has one too.", "What a shell has below the lowest energy that is counted, as in the 2s bands of N, O and F, is left out, so its count can be short.", "Energies are from the valence-band top, and states are counted down to −12 eV. A shell may have gaps between its marks, so its centre is a mean and needn't be a level. Weight in a distant band can pull a mark far out, and the centre too.", "The shares of the highest filled and the lowest empty state are means over any states that are degenerate with them. Those within 0.3 eV can differ, since a flatter band nearby can outweigh that state.", "The rest of the states lies in shells that aren't named, such as most elements' outer s, or in no orbital, as between the atoms. Most metals' empty p shells aren't projected on, so their neighbours' counts and shares take in part of that weight.", "The d shell of Yb is wide enough to take in part of the neighbours' states, so its weight in the filled states can be too high.", "These states are calculated without spin–orbit coupling, which would split Yb 4f.", "The remaining notes are on the crystal's structure and ground state.", "r²SCAN binds trivalent Yb too weakly, by about 0.6 eV for each Yb atom beyond its usual error, and divalent YbCl₂ by 0.4, in our tests against measurement. It also puts Yb's filled 4f levels too high, which narrows the gap of a compound of divalent Yb or closes it.", "Beside the open 4f shell of trivalent Ce, Eu or Yb, the gap in r²SCAN usually opens at the 4f levels, and was 4 to 8 times too narrow in our tests on five oxides.", "With spin–orbit coupling a gap in r²SCAN is usually too narrow, so it needn't be nearer the real one than the gap without.", "r²SCAN can choose the wrong magnetic order, or give one to a crystal that really has none."], "caution": "The crystal's structure or ground state is in some doubt; see the notes after the results.", "structure": {"cell": {"a": 7.73, "b": 9.874, "c": 10.501}, "sites": [["Yb", "4a", 0, 0, 0.25], ["Zr", "8j", 0.1383, 0.318, 0], ["F", "4d", 0.5, 0, 0], ["F", "8j", 0.1275, 0.7169, 0], ["F", "16k", 0.1014, 0.178, 0.1404], ["F", "16k", 0.2264, 0.0756, 0.3659]], "relaxed_in": "r²SCAN", "starting_structure": "a guess, made by putting other elements into another crystal's structure, and relaxing or resizing it with learned potentials"}, "values": {"filled_shells": {"Yb 5d": {"electrons_per_atom": 0.9, "centre_eV": -3.51, "lower_mark_eV": -4.5, "upper_mark_eV": -2.4}, "Yb 4f": {"electrons_per_atom": 13.0, "centre_eV": -1.01, "lower_mark_eV": -2.3, "upper_mark_eV": 0.0}, "Zr 4d": {"electrons_per_atom": 1.4, "centre_eV": -4.11, "lower_mark_eV": -5.0, "upper_mark_eV": -2.6}, "F 2p": {"electrons_per_atom": 5.5, "centre_eV": -2.76, "lower_mark_eV": -4.4, "upper_mark_eV": -1.4}}, "shares_within_0.3_eV_of_the_valence_band_top_percent": {"Yb 4f": 96, "F 2p": 3}, "shares_within_0.3_eV_of_the_conduction_band_bottom_percent": {"Yb 4f": 97, "F 2p": 3}, "shares_of_the_highest_filled_state_percent": {"Yb 4f": 95, "F 2p": 4}, "shares_of_the_lowest_empty_state_percent": {"Yb 4f": 97, "F 2p": 2, "the rest": 1}, "other_spins_edge_below_the_valence_band_top_eV": 0.99, "other_spins_edge_above_the_conduction_band_bottom_eV": 4.23, "top_and_bottom_have_opposite_spins": false}, "ground_state": {"method": "r²SCAN", "program": "our DFT code", "energy_above_hull_meV_per_atom": 13, "magnetic_order": "ferromagnetic", "kind_of_order_is_decided_in_this_method": false}, "notes_on_the_results": {"notes": ["The remaining notes are on the crystal's structure and ground state.", "The magnetic order is undecided, since the lowest states are too close to rank with confidence."]}, "run_times": {"this_property": ["Our DFT code, r²SCAN single point with density of states, 2 runs (28 atoms, 9×9×9 k-mesh for the density of states, spin-polarised): 3.2 min (4×4×4 k-mesh) and 3.7 min (6×6×6 k-mesh) on 16 vCPUs (Intel Xeon)."]}}